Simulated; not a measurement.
{"formula": "CaBi2RuO6", "space_group": "C2", "property": "refractive index and optical absorption", "method": {"name": "r²SCAN by independent particles, moved to HSE06's gap, without excitons, local fields, phonons or spin–orbit coupling", "program": "dft", "known_error": "We have no test on magnets, and in our tests on 54 other crystals with direct gaps over 1.2 eV, it missed the refractive index measured below the gap by 3% on average."}, "notes": ["In a magnet one shift for all transitions is crude, and those within an ion's own shell, which colour many such crystals, are missing. With Bi, spin–orbit coupling could lower the edge by anything from almost nothing to about 1.2 eV, and no value from this spectrum is corrected for that. If p, d or f levels of Bi form a band edge, spin–orbit coupling mixes them, which can brighten a weak or forbidden transition, though not one that parity forbids.", "Spin–orbit coupling, which is left out, may change the gap and this spectrum.", "The onsets share the error of HSE06's gap. In our one test on a magnet of a 4d or 5d metal HSE06's gap was about 2 eV wider than the measured one, and in 44 magnetic insulators of 3d metals it missed by 0.7 eV on average.", "The remaining notes are on the crystal's structure and ground state.", "The magnetic orders were compared without spin–orbit coupling, which is strong on Ru, and can change which is lowest.", "r²SCAN can choose the wrong magnetic order, or give one to a crystal that really has none."], "caution": "The crystal's structure or ground state is in some doubt; see the notes after the results.", "structure": {"cell": {"a": 9.793, "b": 5.651, "c": 6.013, "beta": 122.76}, "sites": [["Ca", "2a", 0, 0, 0], ["Bi", "4c", 0.2404, 0.0406, 0.6971], ["Ru", "2b", 0, 0.4852, 0.5], ["O", "4c", 0.0726, 0.7205, 0.3312], ["O", "4c", 0.082, 0.2517, 0.3394], ["O", "4c", 0.2183, 0.4445, 0.8124]], "relaxed_in": "r²SCAN", "starting_structure": "a calculated one from the Alexandria database"}, "values": {"refractive_index_at_long_wavelengths": 2.53, "electronic_permittivity": 6.38, "refractive_index_at_589_nm": 2.6, "refractive_index_at_589_nm_by_polarisation": {"along b": 2.47, "at 8° from a": 2.52, "nearly perpendicular to the ab plane": 2.8}, "birefringence_at_long_wavelengths": 0.169, "birefringence_at_589_nm": 0.327, "abbe_number": null, "onset_of_direct_absorption_at_1_per_μm_eV": 1.79, "onset_above_band_gap_eV": 0.05, "onset_of_direct_absorption_at_10_per_μm_eV": 2.49, "direct_absorption_at_589_nm_per_μm": 2.4, "efficiency_of_an_ideal_solar_cell_0.5_μm_thick_by_direct_absorption_percent": 25.2}, "ground_state": {"method": "r²SCAN", "program": "dft", "energy_above_hull_meV_per_atom": 70, "magnetic_order": "antiferromagnetic"}, "notes_on_the_results": {"notes": ["Every transition is moved up by 0.81 eV, which makes the least direct gap 1.76 eV, as in HSE06. The band gap in HSE06 is 1.73 eV, and without phonons nothing is absorbed between the two.", "The transition across r²SCAN's least direct gap is forbidden or nearly so: its Kane energy 2|p|²/m is under 0.01 eV. The first transition at that point whose mean Kane energy is 1 eV or more lies 2.22 eV higher.", "The polarisations' onsets lie close together: their spread, from where one reaches 1 per μm to where all do, is 0.03 eV.", "Up to 9 eV, the mean ε₂, smoothed by 0.1 eV, has peaks of 1.0 at 2.0 eV, 2.6 at 2.6 eV, 5.3 at 4.0 eV and 8.0 at 7.7 eV.", "Light of 589 nm lies above the direct gap, so the index there is the real part of a complex one, which we haven't tested and which can change fast with the wavelength. The mean index doesn't rise from 656 nm to 486, where it is 2.82 and 2.80, so it has no Abbe number.", "Sunlight (AM1.5G) offers 21.6 mA/cm² above the band gap of 1.73 eV, of which a film 500 nm thick on a mirror, with no reflection at its front, absorbs 19.1. With only the radiative loss of a perfect absorber with that gap, a film's efficiency would be 25.2%.", "The remaining notes are on the crystal's structure and ground state.", "The crystal's relaxation began in space group R3 with 10 atoms in the primitive cell, and didn't keep that symmetry.", "Without a U, the gap in r²SCAN of a compound with moments on an open d shell can be several times too narrow."]}, "run_times": {"this_property": ["HSE06 single point with band energies (20 atoms, 30 k-points, bands at 10 k-points, spin-polarised): 1.8 min on 16 vCPUs (Intel Xeon).", "r²SCAN single point with independent-particle optics (20 atoms, 168 k-points, 84-point k-mesh for the optics, 173 bands, k·p interpolation between the k-points, spin-polarised): 1.9 min on 16 vCPUs (AMD EPYC).", "r²SCAN single point with independent-particle optics (20 atoms, 168 k-points, 1 k-point for the optics, 46 empty bands, spin-polarised): 2.0 min on 16 vCPUs (AMD EPYC).", "Together these used 91 vCPU-minutes."]}}